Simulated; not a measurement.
{"material": "amorphous SiO₂/largely crystalline HfO₂ with an oxide layer of 50% Nb and 50% Tl", "family": "dipole layers between amorphous silica and largely crystalline hafnia", "design": {"dopant": "Nb", "codopant": "Tl", "share": 50}, "added_cations_1e14_per_cm2": {"Nb": 3.63, "Tl": 3.63}, "method": "Learned potentials made this structure. NEP89 quenched the two films, and PET-MAD relaxed them, and then, with every mass set to 25 u, melted the middle of the stack at 5000 K, held it at 3200 K for 4.5 ps, cooled it to 1400 K in 9 ps and then to 100 K, and relaxed it. r²SCAN at 500 eV (PAW, Γ point, dipole correction) then relaxed it for up to 12 steps, towards 0.12 eV/Å. Atoms tagged 0 stayed where the potentials put them, and those tagged 2 moved as one body. The undoped stacks' and crystalline oxides' values were calculated beforehand in the DFT code, with the same PAW files. A threshold shift is the vacuum step of a blank, which is the same stack with a layer of HfO₂, less this stack's.", "check_against_measurements": "This method missed its check: for six elements, differences between mean shifts were 0.32 V off, where 0.25 was allowed and predicting no change gives 0.44. That supports a large change's direction, and not its size. The other quantities are unchecked. No measured shift was compared for Nb. No measured shift was compared for Tl.", "limits": "There is no silicon channel, gate metal or fixed charge, and the layer was put at the interface by hand. The potentials have no explicit long-range electrostatics. PET-MAD's energies favour large dipoles more than r²SCAN's do, so it probably exaggerates differences between layers. The slab's free faces can set its gap. The melt's height is fixed by an assumed volume for each oxide, which the added thickness mostly repeats.", "note": "This is one small glass. Its step scatters from glass to glass by 0.6 to 1.2 V, depending on the layer, so only the mean of many is a prediction. A state's shares are as the DFT code divides it among the atoms, and another division would give other shares.", "zero_of_the_shifts": "The blank only adds HfO₂ to HfO₂, which should shift nothing, yet its vacuum step lies 0.26 ± 0.05 V from that of the stack with no layer, for an unknown cause. So the zero of these shifts is unsure by about that much, and those from the blank were mostly more negative than the measured ones.", "threshold_shift_of_all_cells_V": {"mean": -0.577, "standard_error": 0.077, "cells": 125, "mean_from_the_stack_with_no_layer": -0.313}, "r2SCAN": {"vacuum_step_hafnia_less_silica_eV": -0.165, "slab_gap_eV": 3.71, "highest_filled_state_shares": {"O": 0.72, "Si": 0.04, "Hf": 0.0, "Nb": 0.01, "Tl": 0.24}, "lowest_empty_state_shares": {"O": 0.33, "Si": 0.01, "Hf": 0.01, "Nb": 0.6, "Tl": 0.05}, "threshold_shift_V": -0.289, "largest_force_left_eV_per_angstrom": 0.048, "dopants": {"Nb": {"effective_coordination_number": 4.28, "oxygen_bond_angstrom": 1.894, "share_of_its_oxygens_on_Si": 0.2, "share_of_its_oxygens_on_Hf": 0.53}, "Tl": {"effective_coordination_number": 4.94, "oxygen_bond_angstrom": 2.807, "share_of_its_oxygens_on_Si": 0.52, "share_of_its_oxygens_on_Hf": 0.43}}, "Si_O_Si_bridges": 45, "oxygens_on_one_Si": 6, "O_O_bonds": 0}, "structure_from_the_learned_potentials": {"cell_angstrom": [10.5, 10.5, 30.0], "elements": "O O Si Si Si O O O Si O O Si O O Si O Si O Si Si O O O O O Si O Si O O O O Si O Si Si O O Si O O O O Si O O O O O O Si O O Si O O O O O O Si O Si O Si Si O O O Si Si O O O O O O O Hf O O Hf O Hf O Hf Hf O Hf O Hf Hf O O Hf O O O Hf O O O O O O Hf O O Hf O O Hf O O Hf O Hf O Hf O Hf Hf Hf O Hf O Hf O O O Hf O O O O O O O O O Hf O O Hf O Nb O O Nb O Tl O O O O O Tl Tl Tl O Nb O Nb O", "tags": "11100011100110011011101000011110000000100010011110101111001111101011100022111121112122111221121122212221122111211111211112212211121212112211111211111111111111111111", "positions_angstrom": [[3.412, 8.442, 13.331], [10.274, 1.342, 9.133], [0.549, 6.29, 11.206], [5.177, 0.056, 7.059], [10.236, 8.836, 7.444], [8.065, 0.122, 8.758], [2.991, 3.857, 12.1], [1.731, 0.392, 10.681], [6.685, 9.671, 11.802], [1.141, 4.42, 7.838], [4.697, 5.555, 5.878], [1.463, 3.378, 11.677], [8.998, 10.209, 15.307], [2.021, 5.082, 5.473], [1.091, 3.98, 6.272], [1.444, 7.254, 12.144], [5.793, 6.244, 15.33], [6.965, 6.523, 7.021], [9.462, 0.02, 9.654], [3.903, 4.918, 11.203], [1.044, 6.284, 9.652], [5.476, 10.496, 8.622], [7.986, 6.84, 9.365], [4.266, 1.364, 6.659], [8.49, 2.088, 7.029], [3.159, 6.142, 6.004], [2.283, 10.496, 5.688], [5.833, 1.203, 9.62], [0.564, 4.73, 11.78], [1.551, 2.929, 10.119], [7.062, 6.428, 11.864], [9.384, 10.019, 6.648], [2.674, 8.983, 6.202], [4.204, 9.258, 6.779], [2.622, 1.268, 6.672], [8.585, 3.684, 6.685], [8.774, 4.814, 7.865], [2.877, 6.382, 7.591], [1.346, 1.457, 9.498], [6.706, 0.15, 6.452], [2.934, 7.616, 5.32], [1.292, 8.655, 7.033], [0.124, 5.923, 16.654], [8.154, 0.487, 7.18], [1.854, 2.555, 6.093], [9.712, 0.165, 11.293], [3.204, 4.981, 9.731], [9.532, 3.72, 15.824], [6.823, 2.528, 9.327], [9.471, 7.399, 7.252], [5.54, 3.572, 9.414], [7.084, 4.106, 6.094], [7.844, 8.86, 11.007], [0.704, 0.447, 11.949], [6.257, 0.55, 11.024], [5.386, 8.722, 11.843], [10.009, 3.853, 5.839], [5.543, 4.683, 8.242], [6.079, 7.306, 16.508], [9.58, 6.876, 11.382], [8.045, 7.211, 10.934], [5.378, 4.302, 10.867], [1.799, 8.303, 13.334], [2.164, 1.002, 8.231], [4.697, 7.587, 12.767], [2.068, 5.464, 8.654], [0.324, 1.509, 17.03], [4.523, 2.25, 9.581], [7.104, 10.215, 13.26], [8.352, 6.4, 7.884], [6.032, 5.204, 6.768], [10.206, 9.215, 9.025], [9.259, 3.343, 23.036], [1.754, 10.204, 22.417], [9.894, 1.833, 21.116], [2.446, 5.287, 17.286], [9.571, 10.492, 19.113], [1.916, 3.162, 18.819], [3.196, 8.604, 22.865], [1.773, 7.384, 18.852], [4.427, 0.948, 20.808], [0.807, 6.869, 20.551], [9.838, 8.687, 24.68], [5.744, 3.702, 21.702], [1.784, 1.609, 24.342], [2.965, 1.567, 22.679], [1.534, 7.312, 16.798], [4.86, 5.684, 21.825], [8.485, 5.161, 19.364], [4.013, 3.386, 22.832], [8.571, 1.424, 22.831], [3.204, 8.899, 19.07], [2.95, 8.179, 20.964], [6.695, 4.76, 23.576], [5.836, 10.356, 21.746], [2.187, 5.12, 20.628], [9.65, 7.037, 22.794], [7.097, 7.75, 24.607], [5.821, 6.624, 23.655], [5.257, 8.932, 19.551], [9.764, 10.179, 22.54], [1.389, 3.559, 22.542], [1.865, 8.655, 24.495], [6.716, 1.904, 21.964], [10.03, 3.915, 18.814], [0.511, 6.93, 24.255], [1.608, 6.819, 22.557], [2.0, 1.801, 20.895], [8.646, 8.56, 19.453], [4.565, 6.403, 19.193], [1.777, 5.034, 24.565], [5.736, 9.053, 17.386], [7.492, 4.237, 17.836], [5.888, 10.267, 15.802], [0.492, 0.146, 20.693], [7.489, 9.158, 20.986], [8.604, 5.247, 22.796], [10.467, 8.683, 20.636], [0.669, 3.425, 20.515], [4.086, 6.316, 11.948], [3.466, 4.828, 19.009], [2.908, 5.18, 22.856], [0.396, 3.392, 24.236], [4.378, 5.454, 15.434], [8.267, 8.547, 23.202], [9.78, 1.427, 24.524], [0.698, 4.018, 17.089], [4.575, 3.436, 20.07], [7.992, 1.547, 16.758], [7.264, 10.34, 23.2], [5.757, 7.213, 20.576], [9.8, 5.218, 24.576], [4.268, 0.19, 18.059], [5.281, 8.395, 22.418], [7.288, 6.874, 22.181], [1.997, 10.478, 19.263], [3.826, 6.77, 23.917], [4.192, 0.028, 23.103], [5.636, 7.158, 13.992], [9.717, 6.796, 19.204], [3.481, 1.658, 19.199], [7.697, 9.283, 17.814], [10.012, 5.127, 21.095], [0.572, 10.277, 24.13], [1.903, 3.323, 15.573], [7.361, 0.568, 14.995], [7.47, 4.5, 20.972], [7.293, 6.899, 19.373], [7.808, 3.459, 16.158], [1.136, 9.81, 13.013], [9.046, 7.28, 14.994], [7.225, 2.377, 14.512], [4.155, 3.179, 17.624], [0.901, 2.033, 12.477], [6.966, 5.089, 15.239], [3.451, 8.356, 17.12], [4.098, 1.233, 12.855], [2.707, 0.175, 15.902], [7.816, 4.255, 12.415], [4.512, 2.544, 14.832], [9.707, 0.132, 17.168], [1.357, 7.803, 14.788], [3.686, 3.728, 15.876], [0.282, 9.051, 17.039]]}, "structure_after_r2SCAN": {"cell_angstrom": [10.5, 10.5, 30.0], "elements": "O O Si Si Si O O O Si O O Si O O Si O Si O Si Si O O O O O Si O Si O O O O Si O Si Si O O Si O O O O Si O O O O O O Si O O Si O O O O O O Si O Si O Si Si O O O Si Si O O O O O O O Hf O O Hf O Hf O Hf Hf O Hf O Hf Hf O O Hf O O O Hf O O O O O O Hf O O Hf O O Hf O O Hf O Hf O Hf O Hf Hf Hf O Hf O Hf O O O Hf O O O O O O O O O Hf O O Hf O Nb O O Nb O Tl O O O O O Tl Tl Tl O Nb O Nb O", "tags": "11100011100110011011101000011110000000100010011110101111001111101011100022111121112122111221121122212221122111211111211112212211121212112211111211111111111111111111", "positions_angstrom": [[3.205, 8.428, 13.364], [10.272, 1.344, 9.089], [0.469, 6.279, 11.186], [5.177, 0.056, 7.059], [10.236, 8.836, 7.444], [8.065, 0.122, 8.758], [2.918, 3.85, 12.088], [1.664, 0.381, 10.685], [6.489, 9.621, 11.837], [1.141, 4.42, 7.838], [4.697, 5.555, 5.878], [1.394, 3.374, 11.661], [8.458, 10.202, 15.394], [2.021, 5.082, 5.473], [1.091, 3.98, 6.272], [1.307, 7.259, 12.145], [5.24, 6.253, 15.323], [6.965, 6.523, 7.021], [9.46, 0.036, 9.624], [3.835, 4.895, 11.188], [1.046, 6.278, 9.655], [5.476, 10.496, 8.622], [7.933, 6.884, 9.34], [4.266, 1.364, 6.659], [8.49, 2.088, 7.029], [3.159, 6.142, 6.004], [2.283, 10.496, 5.688], [5.78, 1.201, 9.642], [0.486, 4.716, 11.746], [1.523, 2.92, 10.11], [6.989, 6.317, 11.824], [9.384, 10.019, 6.648], [2.674, 8.983, 6.202], [4.204, 9.258, 6.779], [2.622, 1.268, 6.672], [8.585, 3.684, 6.685], [8.774, 4.814, 7.865], [2.877, 6.382, 7.591], [1.334, 1.449, 9.494], [6.706, 0.15, 6.452], [2.934, 7.616, 5.32], [1.292, 8.655, 7.033], [-0.459, 6.04, 16.604], [8.154, 0.487, 7.18], [1.854, 2.555, 6.093], [9.634, 0.182, 11.255], [3.194, 4.923, 9.691], [8.862, 3.772, 15.904], [6.788, 2.519, 9.371], [9.471, 7.399, 7.252], [5.504, 3.567, 9.42], [7.084, 4.106, 6.094], [7.699, 8.801, 11.13], [0.615, 0.456, 11.935], [6.162, 0.515, 11.035], [5.179, 8.677, 11.777], [10.009, 3.853, 5.839], [5.543, 4.683, 8.242], [5.462, 7.312, 16.514], [9.493, 6.84, 11.329], [7.949, 7.172, 10.935], [5.315, 4.28, 10.88], [1.59, 8.303, 13.35], [2.164, 1.002, 8.231], [4.463, 7.595, 12.739], [2.068, 5.464, 8.654], [-0.277, 1.615, 17.046], [4.477, 2.251, 9.541], [6.737, 10.146, 13.338], [8.352, 6.4, 7.884], [6.032, 5.204, 6.768], [10.206, 9.215, 9.025], [8.506, 3.484, 23.074], [1.0, 10.344, 22.455], [9.15, 1.969, 21.128], [1.858, 5.405, 17.287], [8.9, 10.555, 19.112], [1.219, 3.304, 18.845], [2.443, 8.744, 22.904], [1.102, 7.5, 18.858], [3.678, 1.032, 20.818], [0.099, 7.005, 20.552], [9.085, 8.828, 24.718], [5.014, 3.847, 21.777], [1.031, 1.749, 24.38], [2.212, 1.708, 22.717], [1.018, 7.373, 16.79], [4.116, 5.83, 21.88], [7.778, 5.283, 19.41], [3.26, 3.526, 22.87], [7.818, 1.565, 22.869], [2.496, 9.054, 19.101], [2.224, 8.329, 20.99], [5.942, 4.9, 23.614], [5.087, 10.493, 21.8], [1.456, 5.252, 20.661], [8.897, 7.178, 22.833], [6.344, 7.891, 24.645], [5.068, 6.764, 23.693], [4.543, 9.029, 19.546], [9.011, 10.319, 22.579], [0.636, 3.7, 22.58], [1.112, 8.796, 24.534], [5.944, 2.042, 22.024], [9.371, 4.097, 18.83], [-0.243, 7.07, 24.294], [0.854, 6.96, 22.595], [1.262, 1.949, 20.93], [7.921, 8.665, 19.499], [3.901, 6.484, 19.241], [1.024, 5.175, 24.603], [5.038, 9.046, 17.393], [6.839, 4.245, 17.901], [5.242, 10.268, 15.797], [-0.248, 0.276, 20.735], [6.74, 9.289, 21.018], [7.851, 5.388, 22.835], [9.749, 8.799, 20.698], [-0.05, 3.567, 20.543], [3.919, 6.319, 11.885], [2.779, 4.94, 19.074], [2.154, 5.32, 22.894], [-0.357, 3.532, 24.274], [3.757, 5.582, 15.311], [7.514, 8.687, 23.24], [9.027, 1.567, 24.562], [0.048, 4.132, 17.105], [3.843, 3.551, 20.146], [7.376, 1.537, 16.8], [6.51, 10.481, 23.238], [5.038, 7.343, 20.626], [9.047, 5.358, 24.615], [3.512, 0.319, 18.07], [4.528, 8.536, 22.456], [6.535, 7.017, 22.226], [1.268, 10.614, 19.323], [3.073, 6.911, 23.955], [3.439, 0.168, 23.142], [5.399, 7.114, 13.946], [9.017, 6.923, 19.203], [2.759, 1.784, 19.23], [7.008, 9.299, 17.832], [9.262, 5.262, 21.121], [-0.181, 10.417, 24.168], [1.272, 3.46, 15.597], [6.795, 0.538, 15.092], [6.73, 4.628, 21.007], [6.588, 6.997, 19.442], [7.146, 3.451, 16.244], [0.977, 9.819, 13.01], [8.535, 7.373, 14.938], [6.608, 2.312, 14.535], [3.489, 3.33, 17.682], [0.818, 2.039, 12.461], [6.322, 5.026, 15.307], [2.9, 8.415, 17.182], [4.03, 1.317, 13.003], [2.158, 0.36, 15.871], [7.71, 4.204, 12.529], [3.882, 2.638, 14.983], [9.192, 0.174, 17.19], [1.038, 7.826, 14.768], [3.043, 3.894, 15.93], [-0.185, 9.147, 17.02]]}, "run_times": ["melt and quench of 2 cells with the learned potential PET-MAD, 64 runs (164 atoms): 2,164 to 11,485 s each on 4 vCPUs (AMD EPYC, Intel Xeon).", "r²SCAN relaxation, 126 runs (164 atoms): 118 to 1,470 s each on 16 vCPUs (AMD EPYC, Intel Xeon).", "HSE06 single point, 4 runs (164 atoms): 446 to 1,003 s each on 16 vCPUs (AMD EPYC, Intel Xeon)."]}